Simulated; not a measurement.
{"material": "amorphous AlTaO₄ on monolayer MoS₂", "family": "amorphous insulators on monolayer channels", "design": {"channel": "MoS2", "host": "Ta", "guest": "Al", "share": 0.5, "nitrogen": 0}, "what": "one cell of amorphous AlTaO₄", "formula": "Al18Ta18O72", "method": "Quenched from the melt with the learned potential PET-MAD, which also gave the vibrations, and relaxed with its cell in r²SCAN (our DFT code). The gap with vibrations is from one snapshot, so its difference from the gap at rest is noisy. A gap is at Γ. It passes over one filled level for every 20 anions, and up to as many empty ones that are spread over fewer than ten atoms. The optical permittivity is from r²SCAN in VASP.", "check_against_measurements": {"summary": "This method failed its check, against 20 barriers for holes by photoemission on MoS₂ and WS₂ of one or more layers. A change of insulator was 1.31 eV off (root mean square), where 0.5 was allowed and predicting no change gives 1.28. The values were 1.0 eV off, and the worst, one each of TiO₂ and ZnO, 2.5 eV. Three changes of channel on silica were 0.95 eV off, against 0.57. Six conduction edges by internal photoemission were from 0.4 eV too low to 1.4 eV too high. These figures are from before hydrogen was tethered to the anions in the melt. The channel's gap, which the barrier for electrons subtracts, is unchecked, as are the density, the permittivity and the bonds.", "properties": {}}, "caveats": ["By our own rule, a cell is partly crystallised if its cations' strongest Bragg peak is over half a perfect crystal's. Glassy ones have 0.15 to 0.4 of it, and some lie between.", "The hybrid's gaps of these glasses can miss those of real films by about 2 eV either way. Silica's is 9.9 eV against a measured 8.9 (Afanas'ev and Stesmans, 2000)."], "quench_ps": 14.4, "partly_crystallised": false, "density_g_cm3": 5.226, "optical_permittivity_zz": 3.101, "gap_ev": {"r2scan": 4.295, "hse06": 5.447, "dielectric_dependent_pbe0": 6.933, "dielectric_dependent_pbe0_with_vibrations": 6.349}, "cations": {"Al": {"anions_around": 4.444, "median_bond_angstrom": 1.798}, "Ta": {"anions_around": 5.167, "median_bond_angstrom": 1.933}}, "largest_force_left_ev_angstrom": 0.044, "structure_from_learned_potential": {"lattice_angstrom": [[11.586, 0.0, 0.0], [0.0, 11.586, 0.0], [0.0, 0.0, 11.586]], "sites_fractional": [["O", 0.9453, 0.9155, 0.2274], ["O", 0.6044, 0.3097, 0.3195], ["O", 0.2028, 0.8766, 0.2662], ["O", 0.1203, 0.319, 0.0018], ["O", 0.0756, 0.1131, 0.3006], ["O", 0.4353, 0.4558, 0.814], ["Ta", 0.2862, 0.3341, 0.3846], ["Ta", 0.1477, 0.2269, 0.1252], ["Ta", 0.2748, 0.617, 0.5311], ["O", 0.1117, 0.0654, 0.0826], ["Ta", 0.1007, 0.6347, 0.7733], ["O", 0.5982, 0.8389, 0.9622], ["O", 0.3066, 0.1981, 0.1076], ["Ta", 0.8109, 0.5421, 0.5122], ["Ta", 0.9403, 0.3182, 0.6472], ["O", 0.6265, 0.1638, 0.5037], ["Al", 0.6971, 0.6315, 0.2526], ["O", 0.2944, 0.2745, 0.7121], ["O", 0.9944, 0.7364, 0.7008], ["O", 0.0456, 0.1758, 0.6398], ["Al", 0.6531, 0.2878, 0.5932], ["Al", 0.051, 0.4886, 0.4249], ["Al", 0.6, 0.8757, 0.2815], ["O", 0.0508, 0.5429, 0.8922], ["O", 0.7965, 0.2497, 0.6455], ["O", 0.1956, 0.3214, 0.2574], ["Al", 0.4319, 0.5811, 0.2974], ["O", 0.3495, 0.8459, 0.0502], ["O", 0.9059, 0.1224, 0.4667], ["O", 0.3921, 0.8734, 0.7882], ["Al", 0.5657, 0.427, 0.4122], ["O", 0.7256, 0.8139, 0.7515], ["O", 0.3951, 0.1995, 0.3578], ["O", 0.2035, 0.4854, 0.4318], ["Ta", 0.7803, 0.9599, 0.7902], ["O", 0.797, 0.6616, 0.9608], ["Al", 0.843, 0.817, 0.2915], ["O", 0.9869, 0.3387, 0.7995], ["O", 0.4562, 0.0522, 0.9714], ["Al", 0.3809, 0.7185, 0.7775], ["O", 0.8158, 0.9099, 0.9499], ["O", 0.154, 0.7307, 0.4826], ["O", 0.9965, 0.3638, 0.4931], ["Ta", 0.8864, 0.4348, 0.2125], ["Ta", 0.6464, 0.2258, 0.8895], ["Al", 0.9369, 0.0488, 0.6031], ["Al", 0.332, 0.8268, 0.334], ["O", 0.3916, 0.5912, 0.1589], ["O", 0.7217, 0.15, 0.0125], ["O", 0.9242, 0.0158, 0.7565], ["Ta", 0.0131, 0.7811, 0.5381], ["O", 0.6923, 0.419, 0.5095], ["Al", 0.669, 0.6822, 0.7127], ["Ta", 0.3704, 0.9233, 0.6139], ["O", 0.6139, 0.7, 0.1313], ["O", 0.9058, 0.8033, 0.4244], ["O", 0.5175, 0.6648, 0.7232], ["O", 0.6116, 0.9988, 0.3773], ["O", 0.7398, 0.3578, 0.8955], ["O", 0.1557, 0.5573, 0.6463], ["O", 0.8714, 0.4716, 0.6477], ["O", 0.9017, 0.4363, 0.0345], ["Ta", 0.5493, 0.1661, 0.3473], ["Al", 0.1999, 0.1782, 0.6334], ["O", 0.796, 0.1155, 0.2464], ["O", 0.0166, 0.4991, 0.2746], ["O", 0.4125, 0.44, 0.3592], ["O", 0.9838, 0.2804, 0.1869], ["O", 0.5526, 0.1243, 0.1809], ["O", 0.2773, 0.048, 0.6478], ["O", 0.8067, 0.5511, 0.3407], ["Al", 0.4889, 0.6395, 0.0622], ["Ta", 0.743, 0.5071, 0.9723], ["O", 0.4599, 0.8413, 0.2655], ["O", 0.829, 0.7296, 0.1693], ["O", 0.2249, 0.2493, 0.5013], ["O", 0.3328, 0.9082, 0.4618], ["O", 0.2333, 0.7013, 0.8226], ["O", 0.5717, 0.283, 0.7297], ["O", 0.4418, 0.6747, 0.9194], ["Ta", 0.913, 0.1887, 0.3236], ["O", 0.6903, 0.9253, 0.1599], ["O", 0.5795, 0.5646, 0.3362], ["Al", 0.6986, 0.0752, 0.1374], ["O", 0.7793, 0.99, 0.604], ["Ta", 0.74, 0.7954, 0.0408], ["O", 0.6707, 0.0801, 0.8053], ["O", 0.6831, 0.5606, 0.8091], ["O", 0.3702, 0.5054, 0.5983], ["O", 0.9712, 0.5995, 0.4931], ["O", 0.5245, 0.9619, 0.5996], ["Ta", 0.4216, 0.3655, 0.6851], ["Al", 0.4471, 0.1675, 0.0658], ["Ta", 0.0895, 0.9762, 0.2171], ["Al", 0.0138, 0.402, 0.9323], ["O", 0.7275, 0.6584, 0.5748], ["Al", 0.532, 0.5653, 0.8479], ["O", 0.3331, 0.7457, 0.625], ["O", 0.0345, 0.9365, 0.5629], ["O", 0.3491, 0.6747, 0.3887], ["O", 0.5021, 0.3434, 0.5364], ["O", 0.6995, 0.775, 0.3338], ["O", 0.7421, 0.5073, 0.1462], ["Al", 0.6506, 0.0133, 0.5299], ["O", 0.5193, 0.2659, 0.9757], ["Ta", 0.4461, 0.8959, 0.9462], ["O", 0.8331, 0.3314, 0.3282], ["O", 0.5789, 0.5232, 0.9945]]}, "structure_after_r2scan": {"lattice_angstrom": [[11.412, 0.296, -0.061], [0.296, 11.689, 0.391], [-0.061, 0.391, 11.68]], "sites_fractional": [["O", 0.9467, 0.9104, 0.1834], ["O", 0.6063, 0.3103, 0.3172], ["O", 0.2068, 0.8689, 0.2543], ["O", 0.1319, 0.3385, 0.0032], ["O", 0.059, 0.0755, 0.3158], ["O", 0.4366, 0.4463, 0.8145], ["Ta", 0.2877, 0.3431, 0.3905], ["Ta", 0.1612, 0.2431, 0.1286], ["Ta", 0.2725, 0.6234, 0.5356], ["O", 0.1264, 0.0887, 0.0932], ["Ta", 0.0903, 0.6467, 0.7705], ["O", 0.5992, 0.8715, 0.957], ["O", 0.3236, 0.2179, 0.1174], ["Ta", 0.8018, 0.5416, 0.5144], ["Ta", 0.9405, 0.3183, 0.6563], ["O", 0.6315, 0.1581, 0.5023], ["Al", 0.6969, 0.6274, 0.2485], ["O", 0.3, 0.2705, 0.7109], ["O", 0.978, 0.7427, 0.6856], ["O", 0.0495, 0.1748, 0.6488], ["Al", 0.6556, 0.2788, 0.5911], ["Al", 0.0455, 0.5028, 0.4296], ["Al", 0.6032, 0.8744, 0.2912], ["O", 0.0316, 0.5488, 0.8817], ["O", 0.7998, 0.2441, 0.6585], ["O", 0.2017, 0.3291, 0.2624], ["Al", 0.4278, 0.5874, 0.3003], ["O", 0.3753, 0.8336, 0.0442], ["O", 0.9048, 0.1364, 0.4799], ["O", 0.39, 0.8744, 0.7859], ["Al", 0.5676, 0.4234, 0.4088], ["O", 0.7142, 0.8054, 0.7499], ["O", 0.403, 0.2064, 0.3642], ["O", 0.2015, 0.4948, 0.44], ["Ta", 0.7825, 0.9441, 0.7844], ["O", 0.7856, 0.653, 0.9575], ["Al", 0.8345, 0.8288, 0.263], ["O", 0.9936, 0.3374, 0.8044], ["O", 0.4206, 0.0644, 0.9727], ["Al", 0.3723, 0.7211, 0.7864], ["O", 0.8246, 0.8863, 0.9414], ["O", 0.1439, 0.7351, 0.4742], ["O", 0.9918, 0.3826, 0.5082], ["Ta", 0.8916, 0.4357, 0.2181], ["Ta", 0.6688, 0.2157, 0.8844], ["Al", 0.9434, 0.0502, 0.6108], ["Al", 0.3352, 0.8297, 0.3343], ["O", 0.3756, 0.6155, 0.1674], ["O", 0.7414, 0.129, 0.0106], ["O", 0.9273, 0.005, 0.7589], ["Ta", 0.9994, 0.7923, 0.5212], ["O", 0.695, 0.4114, 0.5071], ["Al", 0.6582, 0.677, 0.7141], ["Ta", 0.3687, 0.9205, 0.6057], ["O", 0.6048, 0.7029, 0.1181], ["O", 0.9052, 0.8379, 0.3954], ["O", 0.5066, 0.6611, 0.7314], ["O", 0.6149, 0.9923, 0.3819], ["O", 0.7555, 0.3458, 0.8976], ["O", 0.1567, 0.5683, 0.6541], ["O", 0.8582, 0.4708, 0.6547], ["O", 0.905, 0.4278, 0.0399], ["Ta", 0.5574, 0.1667, 0.3428], ["Al", 0.2046, 0.1814, 0.636], ["O", 0.7903, 0.1122, 0.2584], ["O", 0.0193, 0.5003, 0.2795], ["O", 0.4123, 0.4453, 0.3586], ["O", 0.9978, 0.2743, 0.2008], ["O", 0.5605, 0.1229, 0.1775], ["O", 0.2779, 0.0465, 0.6419], ["O", 0.8072, 0.5409, 0.3426], ["Al", 0.4516, 0.6942, 0.0711], ["Ta", 0.7404, 0.4933, 0.9719], ["O", 0.4629, 0.8473, 0.2638], ["O", 0.8309, 0.7205, 0.1637], ["O", 0.2206, 0.253, 0.5016], ["O", 0.3323, 0.9127, 0.4538], ["O", 0.2203, 0.7111, 0.8255], ["O", 0.5803, 0.2769, 0.7293], ["O", 0.4377, 0.6634, 0.925], ["Ta", 0.9134, 0.1784, 0.328], ["O", 0.7072, 0.9188, 0.1745], ["O", 0.579, 0.5631, 0.3319], ["Al", 0.7095, 0.0683, 0.1424], ["O", 0.7851, 0.9793, 0.6042], ["Ta", 0.7396, 0.7801, 0.0334], ["O", 0.6755, 0.0689, 0.806], ["O", 0.6796, 0.5534, 0.8144], ["O", 0.3742, 0.5067, 0.5988], ["O", 0.9562, 0.6133, 0.4912], ["O", 0.5252, 0.9538, 0.5981], ["Ta", 0.4263, 0.3622, 0.6886], ["Al", 0.4549, 0.1713, 0.0623], ["Ta", 0.0874, 0.9723, 0.2059], ["Al", 0.0112, 0.4072, 0.9299], ["O", 0.7065, 0.6525, 0.5735], ["Al", 0.5252, 0.5529, 0.8614], ["O", 0.3229, 0.7501, 0.6272], ["O", 0.0343, 0.9367, 0.5592], ["O", 0.354, 0.6804, 0.3964], ["O", 0.5023, 0.3414, 0.5376], ["O", 0.703, 0.7604, 0.3283], ["O", 0.7473, 0.5107, 0.148], ["Al", 0.6524, 0.0057, 0.5309], ["O", 0.5365, 0.2513, 0.9636], ["Ta", 0.4454, 0.9174, 0.933], ["O", 0.8366, 0.3258, 0.3269], ["O", 0.5839, 0.4886, 0.9991]]}, "run_times": ["r²SCAN and HSE06 on the channel in our DFT code, 2 runs (3 to 12 atoms): 8 to 30 s each on 16 vCPUs (AMD EPYC, Intel Xeon).", "melt, quench and vibrations of the glass with PET-MAD, 6 runs (108 atoms): 1,697 to 1,790 s each on 4 vCPUs (AMD EPYC).", "r²SCAN relaxation of the glass in our DFT code, 6 runs (108 atoms): 125 to 575 s each on 16 vCPUs (AMD EPYC).", "levels of the glass in our DFT code, once with HSE06 and twice with dielectric-dependent PBE0, 6 runs (108 atoms): 189 to 618 s each on 16 vCPUs (AMD EPYC, Intel Xeon).", "melt and quench of the film with PET-MAD, 16 runs (132 atoms): 754 to 1,590 s each on 4 vCPUs (Intel Xeon).", "relaxation of the sheet on the film with PET-MAD and D3, 16 runs (168 atoms): 228 to 507 s each on 4 vCPUs (AMD EPYC, Intel Xeon).", "r²SCAN+rVV10 relaxation of the stack in our DFT code, 16 runs (168 atoms): 55 to 116 s each on 16 vCPUs (AMD EPYC, Intel Xeon)."]}